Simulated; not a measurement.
{"formula": "ScCo6Zn6", "space_group": "Immm", "property": "relaxed structure and formation energy", "method": {"name": "r²SCAN", "program": "dft", "known_error": "On magnetic metals in our tests, it missed measured formation enthalpies by 0.08 eV per atom and volumes by 2% on average. Its competing phases and elements may have used any of our builds. Put on one zero, their energies agreed within 0.13 meV per atom in nine of ten, but about one magnetic run in fifty ended in another state."}, "notes": ["A learned potential took the relaxation's first steps, and DFT finished it. No distortion of lower symmetry was looked for, except any that an order of spins or orbitals brings, so the crystal may be unstable against one.", "The hull is built from a list of measured and predicted phases of these elements, in the same method. Most of those were relaxed by a learned potential and then loosely by DFT, which in a few left the potential's cell as it was.", "In our tests the cohesive energies of 22 transition metals missed by 0.4 eV per atom on average, and a compound carries its elements' errors in proportion.", "The states at the Fermi level are averaged over about 0.1 eV.", "A label such as Co1 counts that element's sites, in the structure's order.", "The formation energy is relative to hcp Sc (ferromagnetic in r²SCAN, unlike the real metal; the moments lower that metal by about 40 meV per Sc atom), ferromagnetic fcc Co (lower in r²SCAN than its usual form) and hcp Zn.", "Our list of phases has no other structure of this formula, so none was compared.", "r²SCAN puts the magnetic metals Cr, Fe and Co too low in energy beside many of their compounds, so one that has been made can seem unstable, most of all where that element is among its competing phases. In our tests, the formation energies of CoSb, Co₂P, Zr₂Co, HfCo₂, FeGe, FeSi and Cr₃Si lay about 0.1 to 0.2 eV per atom above measured ones, but those of Pt's alloys with Cr or Fe (CrPt₃, FePt, FePt₃ and Fe₃Pt) lay about as far below.", "r²SCAN can give a metal moments that are too large, or that the real one lacks, and can choose the wrong order."], "values": {"formation_energy_eV_per_atom": -0.133, "energy_above_hull_meV_per_atom": 5, "cohesive_energy_eV_per_atom": 3.3, "band_gap_eV": 0.0, "states_at_fermi_level_per_eV_per_atom": 0.33, "unenhanced_sommerfeld_coefficient_mJ_per_K2_per_mol_of_atoms": 0.79, "density_g_per_cm3": 7.68, "volume_Å3_per_atom": 13.15, "magnetic_order": "ferromagnetic", "kind_of_order_is_decided_in_this_method": true, "net_moment_μB_per_formula_unit": 8.7, "dimensions_of_bonding": 3, "is_polar": false, "nearest_neighbours_Å": {"Co–Co": 2.42, "Co–Zn": 2.48, "Sc–Zn": 2.8}, "neighbours": {"Sc": "8 Zn (2 at 2.80 and 6 at 2.90 Å) and 12 Co (4 at 3.14 and 8 at 3.21 Å)", "Co1": "4 Co at 2.42 Å, 6 Zn (2 at 2.54 and 4 at 2.57 Å) and 2 Sc at 3.14 Å [distorted icosahedron]", "Co2": "4 Co at 2.42 Å, 6 Zn (2 at 2.48, 2 at 2.51 and 2 at 2.56 Å) and 2 Sc at 3.21 Å [icosahedron]", "Zn1": "6 Co (4 at 2.56 and 2 at 2.57 Å), 7 Zn (1 at 2.58, 2 at 2.74 and 4 at 3.09 Å) and 1 Sc at 2.90 Å", "Zn2": "6 Co (4 at 2.48 and 2 at 2.57 Å), 4 Zn (2 at 2.74 and 2 at 2.95 Å) and 2 Sc at 2.90 Å", "Zn3": "6 Co (4 at 2.51 and 2 at 2.54 Å), 1 Sc at 2.80 Å and 7 Zn (1 at 2.85, 2 at 2.95 and 4 at 3.09 Å)"}, "lowest_mixture_of_other_formulas": [{"formula": "Sc3Zn17", "space_group": "Im-3", "share_of_atoms": 0.513, "formation_energy_eV_per_atom": -0.263, "structure_is_from": "the Materials Project"}, {"formula": "Co", "share_of_atoms": 0.444}, {"formula": "Co2Zn3", "space_group": "P4_132", "share_of_atoms": 0.043, "formation_energy_eV_per_atom": -0.069, "structure_is_from": "our own calculations"}], "energy_above_that_mixture_meV_per_atom": 5}, "structure": {"cell": {"a": 4.832, "b": 8.382, "c": 8.443}, "sites": [["Sc", "2a", 0, 0, 0], ["Co", "4j", 0.5, 0, 0.237], ["Co", "8k", 0.25, 0.25, 0.25], ["Zn", "4g", 0, 0.3462, 0], ["Zn", "4h", 0, 0.3076, 0.5], ["Zn", "4i", 0, 0, 0.3313]], "relaxed_in": "r²SCAN", "before_relaxation": {"source": "a calculated one from the Alexandria database", "space_group": "Immm", "cell": {"a": 4.87, "b": 8.451, "c": 8.463}, "sites": [["Sc", "2a", 0, 0, 0], ["Co", "4j", 0.5, 0, 0.2348], ["Co", "8k", 0.25, 0.25, 0.25], ["Zn", "4g", 0, 0.346, 0], ["Zn", "4h", 0, 0.3092, 0.5], ["Zn", "4i", 0, 0, 0.3326]]}}, "run_times": {"relaxation_and_ground_state": ["The learned potential PET-OMat, first guess at the structure, which DFT may not use (13 atoms): 11 s on 4 vCPUs (AMD EPYC).", "r²SCAN single point, 2 runs (13 atoms): 15 s (48 k-points, spin-polarised) and 16 s (256 k-points, light settings) on 4 vCPUs (AMD EPYC).", "r²SCAN single point, 16 runs (spin-polarised): from 9 s (13 atoms, 256 k-points, light settings) to 1.8 min (52 atoms, 150 k-points) on 16 vCPUs (AMD EPYC), summing to 8.9 min.", "r²SCAN relaxation, 6 runs (spin-polarised): from 22 s (13 atoms, 256 k-points, 5 steps) to 2.8 min (52 atoms, 150 k-points, 5 steps) on 16 vCPUs (AMD EPYC), summing to 6.3 min.", "r²SCAN single point with band energies (13 atoms, 600 k-points, bands at 228 k-points, spin-polarised): 46 s on 16 vCPUs (AMD EPYC).", "Together these used 4.3 vCPU-hours."]}}